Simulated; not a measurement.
{"formula": "Sc3Pd2Ga7", "space_group": "Cmmm", "property": "orbital make-up of the electronic states", "method": {"name": "r²SCAN, with Löwdin's projections of the states", "program": "our DFT code", "known_error": "In our tests on 61 crystals, our DFT code and VASP agreed within 0.05 eV on a centre and 1 point on a share nine times in ten, but another choice of orbitals often changes a share by 10 to 60% of itself, and typically moves a centre by 0.1 eV, or by 0.3 for an early metal's d and 0.7 for a metal's p."}, "notes": ["Our DFT code projects the states on free atoms' orbitals, made orthogonal by Löwdin's method, and our own script averages over energy, so counts and shares are approximate.", "A shell's centre is the mean energy of the middle 80% of its filled states, over all its element's atoms, and its marks are the means around their 10% and 90% points. Its count includes its share of the bonds, so a formally empty shell has one too.", "Energies are from the Fermi level, and states are counted down to −12 eV, or −17 for Sc 3d, Ga 4s and Ga 4p. A shell may have gaps between its marks, so its centre is a mean and needn't be a level. Weight in a distant band can pull a mark far out, and the centre too.", "Densities of states are of both spins, and are converged to about 5%, except beside narrow peaks and in dips. Those at the Fermi level are averaged over about 0.1 eV, so beside a steep edge they take in its tail.", "The rest of the states lies in shells that aren't named, such as most elements' outer s, or in no orbital, as between the atoms. Most metals' empty p shells aren't projected on, so their neighbours' counts and shares take in part of that weight.", "The d shell of Sc is wide enough to take in part of the neighbours' states, so its weight in the filled states and at the Fermi level can be too high."], "values": {"filled_shells": {"Sc 3d": {"electrons_per_atom": 1.8, "centre_eV": -1.84, "lower_mark_eV": -5.9, "upper_mark_eV": -0.2}, "Pd 4d": {"electrons_per_atom": 9.2, "centre_eV": -3.92, "lower_mark_eV": -5.3, "upper_mark_eV": -2.3}, "Ga 4s": {"electrons_per_atom": 1.1, "centre_eV": -6.75, "lower_mark_eV": -9.7, "upper_mark_eV": -2.3}, "Ga 4p": {"electrons_per_atom": 2.3, "centre_eV": -3.34, "lower_mark_eV": -8.0, "upper_mark_eV": -0.6}}, "states_at_the_fermi_level_per_eV_per_atom": 0.41, "mean_states_per_eV_per_atom_in_ranges_from_the_fermi_level": {"−1.5 to 0 eV": 0.5, "−0.3 to 0 eV": 0.44, "0 to 0.3 eV": 0.36, "0 to 1.5 eV": 0.43}, "shares_at_the_fermi_level_percent": {"Sc 3d": 45, "Ga 4p": 38, "Pd 4d": 8, "Ga 4s": 4, "the rest": 3}, "states_at_the_fermi_level_per_eV_per_atom_of_its_element": {"Sc 3d": 0.74, "Pd 4d": 0.21, "Ga 4s": 0.03, "Ga 4p": 0.27}}, "structure": {"cell": {"a": 4.043, "b": 26.202, "c": 3.997}, "sites": [["Sc", "2a", 0, 0, 0], ["Sc", "4j", 0, 0.3156, 0.5], ["Pd", "4i", 0, 0.133, 0], ["Ga", "2c", 0.5, 0, 0.5], ["Ga", "4i", 0, 0.225, 0], ["Ga", "4i", 0, 0.4213, 0], ["Ga", "4j", 0, 0.0781, 0.5]], "relaxed_in": "r²SCAN", "starting_structure": "a calculated one from the Alexandria database"}, "ground_state": {"method": "r²SCAN", "program": "our DFT code", "energy_above_hull_meV_per_atom": 81, "magnetic_order": "none"}, "notes_on_the_results": {"notes": ["Within 1.5 eV of the Fermi level the density of states, per eV and atom and averaged over about 0.1 eV, is highest (0.57) at −1.15 eV. Within 1.5 eV of the Fermi level it is lowest (0.35) at +0.20 eV."]}, "run_times": {"this_property": ["Our DFT code, r²SCAN single point with density of states (12 atoms, 9×9×9 k-mesh, 17×17×17 k-mesh for the density of states): 2.5 min on 16 vCPUs (Intel Xeon)."]}}